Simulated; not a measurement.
{"formula": "MgCu3Ga3", "space_group": "R-3", "property": "optical response and colour of a metal", "method": {"name": "r²SCAN", "program": "dft", "known_error": "In our tests on 21 metals, its reflectance near 633 nm missed the measured one by 4 percentage points in the median, but by 19 to 28 in copper, TiN and AuAl₂, and in an earlier test by 38 in VN."}, "notes": ["The spectrum is that of independent particles, without local fields or spin–orbit coupling. The free electrons' damping isn't calculated, but taken as 0.1 eV. The transitions between bands are smeared by 0.1 eV, and their lifetimes, which would smooth peaks and dips, are left out.", "A reflectance is a flat surface's at normal incidence, and the colour is that of its mirror reflection in daylight. They and ε are means over polarisations. The film is free-standing and has that mean ε, and the sunlight is AM1.5G. The sphere is far smaller than the wavelength, and a value for a range is a mean over photon energy.", "r²SCAN puts the filled d bands of Cu too high, so any transitions from them begin too low, in a true metal by some tenths of an eV.", "The lowest plasmon is taken as the first energy at which ε₁ rises through zero with an ε₂ under 2, or under 5 if that zero is sharp. The strongest peak of energy loss can lie far higher. Over 8 eV ε₁ often grazes zero, so the plasmon can be many eV wide, and another zero could have counted. Its energy hasn't been tested against measurement."], "values": {"unscreened_plasma_energy_of_free_electrons_eV": 5.61, "least_unscreened_plasma_energy_over_polarisations_eV": 5.29, "polarisation_of_plasmon_and_onset": "along c", "lowest_plasmon_eV": 14.19, "interband_onset_eV": null, "reflectance_percent": {"450 nm": 61, "550 nm": 52, "633 nm": 46, "650 nm": 45}, "permittivity_at_633_nm": {"ε1": 9.8, "ε2": 17}, "interband_ε2": {"0.5 eV": 48, "0.75 eV": 20, "1 eV": 13, "1.25 eV": 11, "1.5 eV": 9.8, "2 eV": 18, "3 eV": 22, "5 eV": 6.0}, "colour_CIELAB": {"L*": 77, "a*": -1, "b*": -8, "C*": 8}, "sunlight_absorbed_by_an_opaque_piece_percent": 40, "daylight_through_a_10_nm_film_percent": 19, "width_of_hyperbolic_range_eV": 0.0, "absorption_of_a_small_sphere_in_water_um2_per_um3": {"400 to 700 nm": 10, "700 to 1350 nm": 8.4}, "mean_interband_ε2_from_800_to_2500_nm": 17}, "structure": {"cell": {"a": 7.231, "c": 14.48}, "sites": [["Mg", "6c", 0, 0, 0.1709], ["Cu", "18f", 0.0022, 0.3026, 0.5462], ["Ga", "18f", 0.0019, 0.6627, 0.2883]], "relaxed_in": "r²SCAN", "starting_structure": "a calculated one from the Alexandria database"}, "ground_state": {"method": "r²SCAN", "program": "dft", "energy_above_hull_meV_per_atom": 49, "magnetic_order": "none"}, "notes_on_the_results": {"notes": ["The free electrons' plasma energy is 5.61 eV (5.3 across c and 6.2 along c). The plasmon is given for light polarised along c, where the crystal conducts best. That polarisation's ε₁ first rises through zero at 1.55 eV, but with an ε₂ of 7.7 that is too damped to count as a plasmon. The lowest zero that is sharp, or has little loss, is the plasmon at 14.19 eV.", "Up to 8 eV, the mean ε₂ of the transitions between bands has a local peak of 28 at 2.6 eV. For light polarised along c, the ε₂ of the transitions between bands is already over 1 at 0.3 eV, the lowest energy that is looked at, so no onset is given. A clear window, in which it stays under 1 just above the plasmon, is looked for only where the plasmon lies under 5 eV.", "Between 0.5 and 5 eV, a small sphere of it in water absorbs with its most prominent peak at 1.48 eV, where its cross-section for each volume is 15 μm² per μm³ and ε is −4.2 + 7.3i for the polarisation that absorbs most. By 5 eV that cross-section has risen further, to 88. The sphere's plasmon needs ε₁ near −3.5 and a small ε₂."]}, "run_times": {"this_property": ["r²SCAN single point with independent-particle optics (14 atoms, 7×7×7 k-mesh, 173 bands, k·p interpolation between the k-points): 58 s on 16 vCPUs (AMD EPYC)."]}}